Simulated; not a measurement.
{"formula": "Y2MnCoSi2", "space_group": "P-4m2", "property": "plasma frequency and Fermi velocity", "method": {"name": "r²SCAN", "program": "The DFT code and BoltzTraP2 26.3.1", "known_error": "In our tests on 28 metals, its plasma frequencies missed the measured ones by 13% in the median and were mostly too high, most of all in the magnets Fe and FeSn, at 1.7 and 2.6 times the measured."}, "notes": ["BoltzTraP2 interpolated the bands from 192 irreducible k-points. The sums over the Fermi surface are at 300 K, without spin–orbit coupling. The plasma frequency is Drude's, unscreened. All electrons are taken to have one mean free path λ, which isn't calculated. Correlations that make electrons heavier are left out.", "These are the figures of the magnetic order that is given, and can change much with that order.", "The remaining notes are on the crystal's structure and ground state.", "r²SCAN puts the magnetic metals Cr, Fe and Co too low in energy beside many of their compounds, so one that has been made can seem unstable, most of all where that element is among its competing phases.", "r²SCAN can give a metal moments that are too large, or that the real one lacks, and can choose the wrong order."], "values": {"plasma_frequency_eV": 2.24, "rms_fermi_velocity_1e5_m_per_s": 2.58, "resistivity_times_mean_free_path_1e-16_ohm_m2": 28.5, "lowest_plasma_frequency_eV": 2.13, "highest_plasma_frequency_eV": 2.29, "resistivity_times_mean_free_path_along_best_axis_1e-16_ohm_m2": 27.9, "resistivity_times_mean_free_path_along_worst_axis_1e-16_ohm_m2": 29.7, "spin_polarisation_of_current_percent": 7}, "structure": {"cell": {"a": 3.978, "c": 6.967}, "sites": [["Y", "2g", 0, 0.5, 0.3298], ["Mn", "1a", 0, 0, 0], ["Co", "1b", 0.5, 0.5, 0], ["Si", "2g", 0, 0.5, 0.7962]], "relaxed_in": "r²SCAN", "starting_structure": "a calculated one from the Open Quantum Materials Database"}, "ground_state": {"method": "r²SCAN", "program": "dft", "energy_above_hull_meV_per_atom": 35, "magnetic_order": "ferrimagnetic"}, "notes_on_the_results": {"notes": ["The plasma frequency is 2.29 eV in the ab plane and 2.13 along c, with a root mean square of 2.24.", "The resistivity times λ is 27.9 × 10⁻¹⁶ Ω m² in the ab plane and 29.7 along c, with a harmonic mean of 28.5.", "The mean plasma frequency is 1.63 eV for the majority spin and 1.53 eV for the minority spin, which add in squares. In these sums the two spins have 0.10 and 0.42 states per eV and atom, with root-mean-square velocities of 4.25 and 1.97 × 10⁵ m/s. With one relaxation time, the current's spin polarisation is 7%, in favour of the majority spin."]}, "run_times": {"this_property": ["r²SCAN single point with band energies (6 atoms, 784 k-points, bands at 75 k-points, spin-polarised): 39 s on 4 vCPUs (AMD EPYC).", "r²SCAN single point with band energies, 2 runs (6 atoms, 784 k-points, spin-polarised): 16 s (bands at 192 k-points) and 19 s (bands at 320 k-points) on 16 vCPUs (AMD EPYC).", "BoltzTraP2, band interpolation and Boltzmann transport, 2 runs (6 atoms, 9 bands): 4 s (75 irreducible k-points) and 4 s (192 irreducible k-points) on 4 vCPUs (AMD EPYC).", "Together these used 12 vCPU-minutes."]}}